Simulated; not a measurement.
{"formula": "Sr2Si2O5(OH)2·H2O", "space_group": "Fdd2", "property": "lattice thermal conductivity", "of": {"temperature_K": 600}, "method": {"name": "the phonons' Boltzmann equation with three-phonon, four-phonon and isotope scattering, and wave-like tunnelling between branches, on forces from r²SCAN", "program": "The DFT code, phono3py 4.13 and FourPhonon 1.3, with our own scripts for the force constants", "known_error": "In our tests near 300 K, some in PBEsol, crystals that were too anharmonic for this method or had imaginary modes came out at 0.3 to 4 times the measured value."}, "notes": ["The crystal is taken as perfectly ordered, and any mixing of its elements on one kind of site, as in a solid solution, would usually lower the conductivity, and greatly if their masses differ widely.", "Wavevectors q are in the reciprocal axes of the conventional cell.", "The remaining notes are on the crystal's structure and ground state.", "The gap in r²SCAN is typically 20 to 30% too narrow, by our tests."], "caution": "Some of these results are doubtful; see the notes after them.", "structure": {"cell": {"a": 11.617, "b": 20.49, "c": 6.151}, "sites": [["Sr", "16b", 0.0833, 0.1761, 0], ["H", "16b", 0.0144, 0.3236, 0.9739], ["H", "16b", 0.0433, 0.0291, 0.0808], ["Si", "16b", 0.0826, 0.0658, 0.4941], ["O", "8a", 0, 0, 0.5068], ["O", "8a", 0, 0, 0.9808], ["O", "16b", 0.0253, 0.1228, 0.6369], ["O", "16b", 0.0442, 0.2916, 0.8597], ["O", "16b", 0.1123, 0.0834, 0.2473]], "relaxed_in": "r²SCAN", "starting_structure": "a guess, made by putting other elements into another crystal's structure, and relaxing or resizing it with learned potentials"}, "values": {"conductivity_W_per_m_K": null}, "ground_state": {"method": "r²SCAN", "program": "dft", "energy_above_hull_meV_per_atom": 0, "magnetic_order": "none"}, "notes_on_the_results": {"notes": ["The conductivity isn't settled, since the calculation gives its phonons a mean width of 12.7% of their frequencies, which is too wide for the method, whose limit is 8%. That width may be the method's error, since the crystal has stiff bonds, with phonons up to 3222 cm⁻¹, and where such bonds swing, as in a molecular ion, this method can overstate four-phonon scattering. Without four-phonon scattering, whose calculated rates are unsure once they are so high, the mean width would be 3.8%. The fitted force constants give no imaginary phonon.", "The solution itself came to 1.31 W/(m K), as a mean over directions. That and the figures below may be far off, and count as no values. In our tests, crystals that were too anharmonic mostly came out at 0.4 to 0.9 times their measured conductivities, but CuI at 4 times. The force constants were fitted to the forces in 70 randomly displaced supercells, with Born charges found by perturbation theory with r²SCAN.", "By direction, the solution came to 1.31 W/(m K) along a, 1.29 along b and 1.34 along c.", "The heat capacity is 2.81 MJ/(m³ K). In displacements as large as classical thermal motion's, the cubic forces are 23% of the harmonic ones. The strongest bonds set that figure, which says little of a loosely held atom. Over all the modes, most of which carry little heat, the phonons' widths are on average 12.7% of their frequencies, and would be 3.8% without four-phonon scattering. Four-phonon collisions make 20% of the scattering of those that carry the heat.", "Half of the heat is carried by phonons below 55 cm⁻¹, and nine tenths below 195, in a spectrum that reaches 3222 and whose widest gap runs from 1704 to 2613. Half is carried by free paths of over 7.1 nm, in modes that hold 0.48% of the heat capacity. Half is carried by phonons that are faster than 2.7 km/s, and half by those that live longer than 2.5 ps. These medians follow whichever modes still carry the heat, so more scattering can raise them.", "By frequency, in steps of 50 cm⁻¹ from zero, the shares of the heat are 44, 40, 4, 3, 2, 1, 1, 1 and 1%, with 4% above 450. By branch, counted from the lowest at each wavevector, the first 6 carry 24, 30, 22, 3, 4 and 1%, and the other 90 together 15%.", "These are the 8 modes with the largest shares of the heat on this mesh of 180 wavevectors, each with its number of equivalent wavevectors, its frequency, speed and lifetime, and their joint share: branch 2 at q = (0, 1/3, 1/5), ×4, 37 cm⁻¹, 3.3 km/s, 6.2 ps, 5.5%; branch 3 at q = (0, 1/3, 0), ×2, 31 cm⁻¹, 5.6 km/s, 7.2 ps, 4.3%; branch 3 at q = (0, 1/3, 1/5), ×4, 70 cm⁻¹, 4.7 km/s, 2.1 ps, 3.9%; branch 3 at q = (0, 0, 1/5), ×2, 62 cm⁻¹, 5.2 km/s, 2.9 ps, 3.9%; branch 2 at q = (1/3, 1/3, 0), ×4, 38 cm⁻¹, 3.2 km/s, 4.8 ps, 3.5%; branch 2 at q = (0, 1/3, 0), ×2, 19 cm⁻¹, 3.5 km/s, 14 ps, 3.3%; branch 1 at q = (1/3, 1/3, 1/5), ×8, 44 cm⁻¹, 2.6 km/s, 3.5 ps, 3.1%; branch 1 at q = (1/3, 0, 0), ×2, 32 cm⁻¹, 3.1 km/s, 6.5 ps, 2.8%. The modes nearest Γ also stand for the longer waves that the mesh misses, so their shares, and those of the lowest frequencies, depend on the mesh. The four-phonon rates are sampled at random, so the lifetime and share of a mode that is scattered mostly that way can be far off.", "It would be 15% higher without four-phonon scattering, the same with one isotope of each element, and 1% higher by relaxation times. Tunnelling between modes gives 56% of it, or 0.74 W/(m K), which is left out of the shares of the heat above. Our own correction for the longest sound waves, which phono3py's mesh samples poorly, gives 7% of the conductivity. In grains of 100 nm, whose walls scatter every phonon, it is 1.25 W/(m K), or 95% as much. That includes 0.74 W/(m K) of tunnelling, which was calculated again with the walls' scattering added to the modes' widths. Of the heat in those grains, tunnelling aside, half is carried below 58 cm⁻¹ and nine tenths below 211, and the lowest three branches carry 74%. With tunnelling, the conductivity within such a grain is 1.26 W/(m K) along a, 1.23 along b and 1.27 along c. Tunnelling isn't calculated again for the mean values without four-phonon scattering and with one isotope of each element, but is held at 0.74 W/(m K).", "By the fitted force constants, the lowest optical mode at Γ is 76 cm⁻¹, moving the atoms mostly along c, with 65% of its kinetic energy on Sr and 25% on O; and the lowest mode of the waves that double the cell, at the zone-boundary point q = (0, 1, 0), is 50 cm⁻¹, with 56% of its kinetic energy on Sr, 31% on O and 12% on Si. A mode can be low because its atoms are heavy, so these shares needn't show which atom is held most loosely.", "At 600 K its phonons are strongly damped. Heat then also shifts their frequencies, which is left out, and can change the value by a third or more. The widths and the four-phonon share may be too high, and the conductivity too low, since the crystal has stiff bonds, with phonons up to 3222 cm⁻¹, and where such bonds swing, as in a molecular ion, this method can overstate four-phonon scattering. Hydrogen's zero-point motion is large, and its effect on the force constants is left out. In our test, r²SCAN gave LiH 1.5 times its measured conductivity, and NaH 3 times a pressed pellet's.", "A separate calculation of its harmonic spectrum, by frozen waves, found no imaginary mode at its own wavevectors."]}, "run_times": {"this_property": ["Drawing of randomly displaced supercells: 3 s on 4 vCPUs (AMD EPYC).", "r²SCAN single point, 68 runs: from 5 s (128 atoms, 2 k-points) to 82 s (160 atoms, 6 k-points) on 16 vCPUs, summing to 20 min.", "r²SCAN single point, 6 runs: from 8 s to 22 s (both of those: 128 atoms, 1 k-point) on 4 vCPUs, summing to 1.7 min.", "r²SCAN DFPT permittivity and Born charges with their ground state (32 atoms, 32 k-points, further k-points of its own for the field's response): 28 s on 16 vCPUs (Intel Xeon).", "phono3py and FourPhonon, phonon Boltzmann transport with three-phonon scattering and randomly sampled four-phonon processes, after a fit of force constants to given forces (32 atoms, 180 three-phonon q-points): 13 min on 16 vCPUs (AMD EPYC).", "Together these used 9.2 vCPU-hours."]}}